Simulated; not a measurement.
{"formula": "AgCdInS3", "space_group": "Cm", "property": "infrared spectrum", "method": {"name": "r²SCAN+rVV10, from the harmonic vibrations at Γ and the Born charges, with the response to a field in r²SCAN", "program": "dft", "known_error": "In our tests of r²SCAN on 200 measured infrared and Raman lines of 41 crystals, half of the frequencies were within 1.6% and nine in ten within 7%, soft ones worst, but no intensity was compared with a measurement."}, "notes": ["By symmetry, the optical modes are 10A′ + 5A″, seen in both Raman and infrared spectra.", "Only a few kinds of bond are examined in naming a mode's motion, so it may also stretch others.", "The lines are at their harmonic, transverse frequencies. Stability away from Γ wasn't calculated. Intensities are areas, averaged over directions and for a mole of the formula as it's written. A relative one has the largest as 100. Brackets give the direction of the field that is absorbed. Only the main shares of the kinetic energy are given.", "The remaining notes are on the crystal's structure and ground state.", "r²SCAN+rVV10 puts Cu's and Ag's filled d levels too high, so such a compound's gap is typically 0.6 to 1.1 eV too narrow, and can close."], "caution": "Some of these results are doubtful; see the notes after them.", "values": {"infrared_active_lines": 15, "strongest_line_cm-1": 225, "its_intensity_km_per_mol": 259, "total_intensity_km_per_mol": 1596, "highest_polar_longitudinal_frequency_cm-1": 356, "lines": [{"frequency_cm-1": 28, "symmetry": "A″ (∥ b)", "relative_intensity": 0, "raman_active": true, "kinetic_energy": "Ag 57%, Cd 23%"}, {"frequency_cm-1": 55, "symmetry": "A″ (∥ b)", "relative_intensity": 0, "raman_active": true, "kinetic_energy": "In 50%, Cd 34%"}, {"frequency_cm-1": 58, "symmetry": "A′ (⊥ b)", "relative_intensity": 0, "raman_active": true, "kinetic_energy": "Ag 56%, Cd 21%"}, {"frequency_cm-1": 68, "symmetry": "A′ (⊥ b)", "relative_intensity": 0, "raman_active": true, "kinetic_energy": "Ag 42%, Cd 31%, In 20%"}, {"frequency_cm-1": 122, "symmetry": "A′ (⊥ b)", "relative_intensity": 6, "raman_active": true, "kinetic_energy": "In 33%, Cd 31%, Ag 28%"}, {"frequency_cm-1": 129, "symmetry": "A′ (⊥ b)", "relative_intensity": 3, "raman_active": true, "kinetic_energy": "Cd 41%, In 32%, Ag 18%"}, {"frequency_cm-1": 205, "symmetry": "A″ (∥ b)", "relative_intensity": 91, "raman_active": true, "kinetic_energy": "S 81%"}, {"frequency_cm-1": 225, "symmetry": "A′ (⊥ b)", "relative_intensity": 100, "raman_active": true, "kinetic_energy": "S 80%"}, {"frequency_cm-1": 231, "symmetry": "A′ (⊥ b)", "relative_intensity": 75, "raman_active": true, "kinetic_energy": "S 87%"}, {"frequency_cm-1": 255, "symmetry": "A″ (∥ b)", "relative_intensity": 95, "raman_active": true, "kinetic_energy": "S 83%", "motion": "stretches Cd–S"}, {"frequency_cm-1": 264, "symmetry": "A′ (⊥ b)", "relative_intensity": 95, "raman_active": true, "kinetic_energy": "S 85%", "motion": "stretches Cd–S"}, {"frequency_cm-1": 278, "symmetry": "A″ (∥ b)", "relative_intensity": 31, "raman_active": true, "kinetic_energy": "S 86%", "motion": "stretches In–S"}, {"frequency_cm-1": 291, "symmetry": "A′ (⊥ b)", "relative_intensity": 21, "raman_active": true, "kinetic_energy": "S 93%", "motion": "stretches Cd–S and In–S"}, {"frequency_cm-1": 323, "symmetry": "A′ (⊥ b)", "relative_intensity": 48, "raman_active": true, "kinetic_energy": "S 88%", "motion": "stretches In–S"}, {"frequency_cm-1": 340, "symmetry": "A′ (⊥ b)", "relative_intensity": 50, "raman_active": true, "kinetic_energy": "S 88%", "motion": "stretches In–S"}]}, "structure": {"cell": {"a": 13.647, "b": 4.076, "c": 5.87, "beta": 115.59}, "sites": [["Ag", "2a", 0, 0, 0], ["Cd", "2a", 0.3358, 0, 0.3373], ["In", "2a", 0.6627, 0, 0.6511], ["S", "2a", 0.167, 0, 0.9073], ["S", "2a", 0.5004, 0, 0.2547], ["S", "2a", 0.829, 0, 0.5848]], "relaxed_in": "r²SCAN+rVV10", "starting_structure": "a calculated one, made by putting other elements into a structure from the Materials Project or the Crystallography Open Database and relaxing it with the learned potential PET-OMat"}, "ground_state": {"method": "r²SCAN+rVV10", "program": "dft", "energy_above_hull_meV_per_atom": 20, "magnetic_order": "none"}, "notes_on_the_results": {"notes": ["The second strongest line, at 264 cm⁻¹, is 95% as strong as the strongest, so a small error could make them change places.", "The Born charges, as means over directions and each element's atoms, are 1.10 for Ag, 2.24 for Cd, 2.84 for In and −2.06 for S. A line's dipole needn't follow from the mean Born charges, since their principal values run from −2.74 to −1.45 for S."]}, "run_times": {"this_property": ["r²SCAN+rVV10 finite-difference Γ-point phonons with their ground state (6 atoms, 243 k-points): 4.0 min on 4 vCPUs (Intel Xeon 6975P-C).", "r²SCAN DFPT permittivity and Born charges with their ground state (6 atoms, 243 k-points, further k-points of its own for the field's response): 4.7 min on 4 vCPUs (Intel Xeon Platinum 8488C).", "Together these used 35 vCPU-minutes."]}}